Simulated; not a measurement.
{"formula": "LaAlO3", "space_group": "Imma", "property": "surface energy and band edges", "of": {"face": "(1 2 1)", "termination": "2 O, with O at 1.15 Å beneath it as cut"}, "method": {"name": "r²SCAN on a slab, with HSE06 for the band edges that are marked so", "program": "dft", "known_error": "In our tests on ten faces, ionisation energies were on average 0.4 eV off in HSE06 and 0.8 in r²SCAN, and up to 1.1 and 1.7 too low (MgO), and seven faces' affinities 0.3 and 0.4 eV off on average, and up to 0.9 and 1.2; the surface energy is untested."}, "notes": ["The band edges are the crystal's own, and leave out the face's states in the gap.", "The cut parts a slightly buckled plane of atoms, and a face that ends in the whole plane can have very different values.", "The cut breaks 29.5 La–O (2.58 to 2.88 Å) and 9.8 Al–O (1.90 Å) bonds per nm², for the two new faces together.", "The slab is bare and stoichiometric. A learned potential (PET-OMat) chose its cut and starting positions, from which r²SCAN relaxed it, with its middle held. A reconstruction may have been missed.", "The remaining notes are on the crystal's structure and ground state.", "The gap in r²SCAN is typically 20 to 30% too narrow, by our tests."], "caution": "Some of these results are doubtful; see the notes after them.", "values": {"surface_energy_J_per_m2": 1.57, "ionisation_energy_eV": 6.74, "electron_affinity_eV": 2.5, "ionisation_energy_hse06_eV": 7.46, "electron_affinity_hse06_eV": 2.33, "gap_at_face_eV": 3.97, "filled_surface_states_above_valence_top_eV": 0.26, "tensile_surface_stress_averaged_over_directions_N_per_m": 1.4, "outer_atoms_move_out_from_slab_middle_A": {"O": -0.22}}, "structure": {"cell": {"a": 5.36, "b": 7.572, "c": 5.374}, "sites": [["La", "4e", 0, 0.25, 0.4993], ["Al", "4a", 0, 0, 0], ["O", "4e", 0, 0.25, 0.9641], ["O", "8g", 0.25, 0.0183, 0.25]], "relaxed_in": "r²SCAN", "starting_structure": "a calculated one from the Open Quantum Materials Database", "slab": {"atoms": 60, "thickness_A": 16.1, "surface_cell": {"a": 5.36, "b": 7.59, "gamma": 90.1}}}, "ground_state": {"method": "r²SCAN", "program": "dft", "energy_above_hull_meV_per_atom": 0, "magnetic_order": "none"}, "notes_on_the_results": {"notes": ["The surface stress isn't converged with thickness: a thinner slab gives 0.8 N/m.", "The remaining notes are on the crystal's structure and ground state.", "The crystal's relaxation began in space group Pnma with 20 atoms in the primitive cell, and ended within 0.03 Å of the higher symmetry of space group Imma."]}, "run_times": {"this_property": ["The learned potential PET-OMat, first guess at the structure, which DFT may not use (10 atoms): 6 s on 4 vCPUs (AMD EPYC).", "The learned potential PET-OMat, screening and relaxations of candidate slabs, 4 runs (at most 128 atoms): from 29 s (1 face) to 5.0 min (12 faces) on 16 vCPUs, summing to 8.4 min.", "r²SCAN relaxation in a fixed cell, 6 runs (cell with vacuum): from 17 s (40 atoms, 9 k-points, 6 steps) to 86 s (100 atoms, 6 k-points, 7 steps) on 16 vCPUs (Intel Xeon), summing to 4.8 min.", "r²SCAN single point, 13 runs: from 14 s (40 atoms, 12 k-points, cell with vacuum) to 5.9 min (100 atoms, 64 k-points, cell with vacuum) on 16 vCPUs, summing to 14 min.", "r²SCAN single point, 7 runs: from 12 s (10 atoms, 112 k-points) to 47 s (40 atoms, 6 k-points, cell with vacuum) on 4 vCPUs (Intel Xeon), summing to 2.7 min.", "r²SCAN single point with band energies, 3 runs (12 k-points, cell with vacuum): from 56 s (60 atoms, bands at 29 k-points) to 3.1 min (100 atoms, bands at 18 k-points) on 16 vCPUs (Intel Xeon), summing to 5.0 min.", "r²SCAN single point with band energies, 2 runs (10 atoms, bands at 1 k-point): 8 s (48 k-points) and 11 s (4×4×4 k-mesh) on 4 vCPUs (Intel Xeon).", "HSE06 single point with band energies (10 atoms, 48 k-points, bands at 3 k-points): 9 s on 16 vCPUs (Intel Xeon).", "HSE06 single point with band energies (10 atoms, 48 k-points, bands at 1 k-point): 9 s on 16 vCPUs (AMD EPYC).", "HSE06 single point, 3 runs (6 k-points, cell with vacuum): from 54 s (40 atoms) to 2.3 min (60 atoms) on 16 vCPUs (Intel Xeon), summing to 4.7 min.", "Together these used 10 vCPU-hours.", "These runs were for 5 cuts of its faces together."]}}